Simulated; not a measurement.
{"property": "energy of a planar fault", "host": "WSi2", "host_structure": "C11b", "fault": "stacking fault on (1 1 0), with a shift of 1/4[1 -1 1]", "condition": "+2% of biaxial strain", "series": ["The stacking fault on (1 1 0), with a shift of 1/4[1 -1 1] in C11b WSi2, by biaxial strain"], "definition": "The energy is the excess over the perfect crystal, for each unit of the fault's area. The strain lies in the fault's plane, and the crystal is free along the normal.", "method": "r²SCAN, with plane waves and PAW, in a periodic cell of 33 atoms with no vacuum, and one fault in its 25 Å. Its structure was searched for in the unstrained neutral crystal. The learned potential PET-MAD relaxed 4 shaken starts, and 4 in cells doubled in the plane. r²SCAN relaxed the ideal structure, the potential's lowest and a shake of the best, with the atoms and the cell's third vector free. No atom was added or removed. The best was then shaken and relaxed again with the biaxial strain, so a quite different form that this favours would be missed. The plane waves faded out smoothly about a cutoff of 330 eV, with Gaussian smearing of 0.2 eV, and energies are taken to zero width. It was relaxed on 9×9×2 (generalised) k-points, and its energy is on 18×18×4 (generalised). The DFT code's search for lower electronic states ran on each final structure, on the coarser mesh, and included magnetic ones. PBEsol, RPBE and LDA repeated it as single points on r²SCAN's structures, at 330, 330 and 330 eV. The structures were scaled by 0.999 for PBEsol, 1.011 for RPBE and 0.993 for LDA, which brings the pure host to that functional's own volume. There is no spin–orbit coupling, and no vibration or temperature. Neighbours are listed out to 3.15 Å, or to 1.22 times the nearest one's distance if that is more.", "known_errors": "This method missed its check against measurements. On 15 faults in eight ordered metals the median error was 41% (57 mJ/m²), 13 were too high, seven of them twofold or more, and only 52 of 75 pairs were in the right order. Cells half as long again moved 14 faults' energies by 1.2 mJ/m² (0.5%) on average, and at most by 9 (2.5%). A search with about three times the starts changed none of 19 boundaries drawn at random. A metal's expansion is an estimate, corrected by the finer mesh's stress and a guessed stiffness, and can differ by 0.05 Å from its relaxed structure's. The effect of strain or of carriers hasn't been checked against measurements.", "fault_energy_mJ_per_m2": {"r2SCAN": 417, "PBEsol": 372, "RPBE": 364, "LDA": 372}, "agreement": "The methods agree on the sign. They span 53, or 14% of their mean size.", "at_the_fault_r2SCAN": {"energy_for_each_cell_of_the_plane_meV": 479.9, "area_of_that_cell_ang2": 18.44, "on_the_coarser_mesh_mJ_per_m2": 411, "expansion_along_the_normal_ang": -0.1, "nearest_inequivalent_atoms": [{"element": "Si", "height_ang": -3.34, "neighbours_ang": "2 W at 2.598, 1 Si at 2.603, 1 Si at 2.614, 1 Si at 2.638, 2 W at 2.659, 1 W at 2.673, 1 Si at 2.686, 1 Si at 2.691", "bader_charge_e": -0.07}, {"element": "W", "height_ang": -3.32, "neighbours_ang": "2 Si at 2.598, 2 Si at 2.619, 4 Si at 2.659, 2 Si at 2.673", "bader_charge_e": 0.15}, {"element": "Si", "height_ang": -1.1, "neighbours_ang": "1 Si at 2.560, 1 W at 2.574, 1 W at 2.598, 1 Si at 2.603, 1 Si at 2.609, 1 W at 2.634, 1 W at 2.658, 2 Si at 2.692, 1 W at 2.699", "bader_charge_e": -0.07}, {"element": "W", "height_ang": -1.09, "neighbours_ang": "2 Si at 2.574, 2 Si at 2.596, 2 Si at 2.634, 2 Si at 2.658, 2 Si at 2.699", "bader_charge_e": 0.12}]}, "perfect_crystal_r2SCAN": {"space_group": "I4/mmm (139)", "unstrained_cell_to_which_the_indices_refer": {"a_ang": 3.211, "b_ang": 3.211, "c_ang": 7.804, "alpha": 90.0, "beta": 90.0, "gamma": 90.0}, "bulk_modulus_at_fixed_shape_and_sites_GPa": 237, "stress_xx_yy_zz_GPa_tension_positive": [11.2, 10.6, 0.0], "atoms": [{"element": "W", "neighbours_ang": "4 Si at 2.608, 4 Si at 2.660, 2 Si at 2.671", "bader_charge_e": 0.13}, {"element": "Si", "neighbours_ang": "2 W at 2.608, 1 Si at 2.618, 2 Si at 2.635, 2 W at 2.660, 1 W at 2.671, 2 Si at 2.687", "bader_charge_e": -0.06}]}, "structure_r2SCAN": {"space_group": "C2/m (12)", "cell_ang": [[4.605, 0.0, 0.0], [2.275, 4.004, 0.0], [-2.302, 0.0, 24.719]], "atoms_ang": ["W 3.442 2.004 1.193", "Si 1.133 0.660 1.190", "Si 5.750 3.347 1.190", "W 0.002 0.002 3.450", "Si 4.571 2.661 3.446", "Si 2.312 1.346 3.446", "W 3.442 2.004 5.710", "Si 1.129 0.658 5.701", "Si 5.754 3.349 5.701", "W 0.002 0.002 7.972", "Si 4.571 2.662 7.956", "Si 2.313 1.345 7.956", "W 3.442 2.004 10.199", "Si 1.177 0.658 10.195", "Si 1.102 3.349 10.195", "W 1.139 2.004 12.389", "Si 3.479 0.658 12.393", "Si 3.404 3.349 12.393", "W 2.304 0.002 14.616", "Si 2.268 2.662 14.632", "Si 0.010 1.345 14.632", "W 1.139 2.004 16.878", "Si -1.173 0.658 16.887", "Si 3.452 3.349 16.887", "W 2.304 0.002 19.138", "Si 2.269 2.661 19.143", "Si 0.009 1.346 19.143", "W 1.139 2.004 21.396", "Si -1.169 0.660 21.398", "Si 3.448 3.347 21.398", "W 2.304 0.002 23.654", "Si 2.270 2.662 23.654", "Si 0.008 1.345 23.654"]}, "run_times": ["r²SCAN relaxation of the perfect crystal, in the DFT code (3 atoms): 45 s on 8 vCPUs (AMD EPYC).", "a search of a boundary's structures on the learned potential PET-MAD (33 atoms): 40 s on 16 vCPUs (Intel Xeon).", "r²SCAN relaxation of a fault, with single points of it and of the perfect crystal, in the DFT code (33 atoms): 418 s on 16 vCPUs (AMD EPYC).", "r²SCAN relaxation of a fault under its strain or carriers, with single points of it and of the perfect crystal, in the DFT code (33 atoms): 492 s on 16 vCPUs (AMD EPYC).", "PBEsol search for the perfect crystal's volume, in the DFT code (3 atoms): 11 s on 8 vCPUs (AMD EPYC).", "PBEsol single points on r²SCAN's structures, in the DFT code (33 atoms): 190 s on 16 vCPUs (Intel Xeon).", "RPBE search for the perfect crystal's volume, in the DFT code (3 atoms): 21 s on 8 vCPUs (AMD EPYC).", "RPBE single points on r²SCAN's structures, in the DFT code (33 atoms): 248 s on 16 vCPUs (Intel Xeon).", "LDA search for the perfect crystal's volume, in the DFT code (3 atoms): 15 s on 8 vCPUs (AMD EPYC).", "LDA single points on r²SCAN's structures, in the DFT code (33 atoms): 437 s on 16 vCPUs (Intel Xeon)."]}